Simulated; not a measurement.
{"formula": "K4CdP2", "space_group": "R-3m", "property": "infrared spectrum", "method": {"name": "r²SCAN+rVV10, from the harmonic vibrations at Γ and the Born charges, with the response to a field in r²SCAN", "program": "dft", "known_error": "In our tests of r²SCAN on 200 measured infrared and Raman lines of 41 crystals, half of the frequencies were within 1.6% and nine in ten within 7%, soft ones worst, but no intensity was compared with a measurement."}, "notes": ["By symmetry, the optical modes are 3A1g + 3Eg, seen in Raman spectra alone; and 3A2u + 3Eu, seen in infrared spectra alone.", "Only a few kinds of bond are examined in naming a mode's motion, so it may also stretch others.", "The lines are at their harmonic, transverse frequencies. Stability away from Γ wasn't calculated. Intensities are areas, averaged over directions and for a mole of the formula as it's written. A relative one has the largest as 100, and is null where symmetry forbids the line. Brackets give the direction of the field that is absorbed. Only the main shares of the kinetic energy are given.", "The remaining notes are on the crystal's structure and ground state.", "The gap in r²SCAN+rVV10 is typically 20 to 30% too narrow, by our tests."], "caution": "Some of these results are doubtful; see the notes after them.", "values": {"infrared_active_lines": 6, "strongest_line_cm-1": 349, "its_intensity_km_per_mol": 583, "total_intensity_km_per_mol": 1303, "highest_polar_longitudinal_frequency_cm-1": 380, "lines": [{"frequency_cm-1": 52, "symmetry": "Eg", "relative_intensity": null, "raman_active": true, "kinetic_energy": "K 61%, P 39%"}, {"frequency_cm-1": 71, "symmetry": "A2u (∥ c)", "relative_intensity": 10, "raman_active": false, "kinetic_energy": "K 76%, Cd 16%"}, {"frequency_cm-1": 77, "symmetry": "A1g", "relative_intensity": null, "raman_active": true, "kinetic_energy": "K 100%"}, {"frequency_cm-1": 82, "symmetry": "Eu (⊥ c)", "relative_intensity": 4, "raman_active": false, "kinetic_energy": "Cd 58%, K 38%"}, {"frequency_cm-1": 117, "symmetry": "A1g", "relative_intensity": null, "raman_active": true, "kinetic_energy": "K 100%"}, {"frequency_cm-1": 120, "symmetry": "Eu (⊥ c)", "relative_intensity": 0, "raman_active": false, "kinetic_energy": "K 89%"}, {"frequency_cm-1": 123, "symmetry": "Eg", "relative_intensity": null, "raman_active": true, "kinetic_energy": "K 96%"}, {"frequency_cm-1": 125, "symmetry": "A2u (∥ c)", "relative_intensity": 20, "raman_active": false, "kinetic_energy": "K 76%, Cd 18%"}, {"frequency_cm-1": 156, "symmetry": "Eg", "relative_intensity": null, "raman_active": true, "kinetic_energy": "P 57%, K 43%", "motion": "turns CdP₂ groups"}, {"frequency_cm-1": 162, "symmetry": "Eu (⊥ c)", "relative_intensity": 89, "raman_active": false, "kinetic_energy": "P 74%, K 25%"}, {"frequency_cm-1": 324, "symmetry": "A1g", "relative_intensity": null, "raman_active": true, "kinetic_energy": "P 100%", "motion": "stretches Cd–P symmetrically"}, {"frequency_cm-1": 349, "symmetry": "A2u (∥ c)", "relative_intensity": 100, "raman_active": false, "kinetic_energy": "P 68%, Cd 32%", "motion": "stretches Cd–P antisymmetrically"}]}, "structure": {"cell": {"a": 5.64, "c": 26.948}, "sites": [["K", "6c", 0, 0, 0.2079], ["K", "6c", 0, 0, 0.3925], ["Cd", "3a", 0, 0, 0], ["P", "6c", 0, 0, 0.0887]], "relaxed_in": "r²SCAN+rVV10", "starting_structure": "a calculated one from the Materials Project"}, "measured": ["The measured highest infrared-active phonon that isn't an LO mode is 355 cm⁻¹, the highest infrared-active mode, by far-infrared spectroscopy, on a powder pressed in polyethylene (Eisenmann and Somer, Zeitschrift für Naturforschung B, 1989).", "A measured frequency includes anharmonicity, which a harmonic one leaves out, and a mode that the measurement doesn't see can lie higher."], "ground_state": {"method": "r²SCAN+rVV10", "program": "dft", "energy_above_hull_meV_per_atom": 0, "magnetic_order": "none"}, "notes_on_the_results": {"notes": ["The second strongest line, at 162 cm⁻¹, is 89% as strong as the strongest, so a small error could make them change places.", "The Born charges, as means over directions and each element's atoms, are 0.99 for K, 0.36 for Cd and −2.15 for P. A line's dipole needn't follow from the mean Born charges, since their principal values run from 0.75 to 1.32 for K, from −0.48 to 2.05 for Cd and from −3.10 to −1.68 for P."]}, "run_times": {"this_property": ["r²SCAN+rVV10 finite-difference Γ-point phonons with their ground state (7 atoms, 108 k-points): 25 s on 16 vCPUs (AMD EPYC).", "r²SCAN DFPT permittivity and Born charges with their ground state (7 atoms, 108 k-points, further k-points of its own for the field's response): 23 s on 16 vCPUs (AMD EPYC).", "Together these used 13 vCPU-minutes."]}}